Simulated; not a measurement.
{"formula": "MgAl2Te3Se", "space_group": "P1", "property": "lattice thermal conductivity", "of": {"temperature_K": 300}, "method": {"name": "the phonons' Boltzmann equation with three-phonon, four-phonon and isotope scattering, and wave-like tunnelling between branches, on forces from r²SCAN+rVV10", "program": "The DFT code, phono3py 4.13 and FourPhonon 1.3, with our own scripts for the force constants", "known_error": "In our test of r²SCAN near 300 K on 44 crystals that are bonded in three dimensions, it lay typically 13% above single crystals' measured values and 50% above polycrystals', and one in ten was off by a factor of 2."}, "notes": ["Te and Se are ordered here on sites with like surroundings, over which a real sample may mix them at random. The conductivity is the ordered model's. Scattering by disorder is left out, so the disordered alloy's may be several times lower, above all where it mixes unlike masses.", "The conductivity is a mean over directions, for the perfect lattice as it is at 0 K, whether or not that survives to this temperature.", "The force constants were fitted to the forces in 296 randomly displaced supercells, with Born charges found by perturbation theory with r²SCAN.", "The strongest bonds set the cubic forces' share, which says little of a loosely held atom.", "The carriers' medians are weighted by the heat that each mode carries, and that of the free path needn't be the product of the other two. These medians follow whichever modes still carry the heat, so more scattering can raise them.", "Branches are counted from the lowest at each wavevector.", "The phonons' mesh has 1,573 wavevectors, and a listed mode's share of the heat is that of all its equivalent wavevectors together. The modes nearest Γ also stand for the longer waves that the mesh misses, so their shares, and those of the lowest frequencies, depend on the mesh.", "Tunnelling between branches is in the conductivity, and is left out of the shares of the heat and of the medians.", "The grains' walls are taken to scatter every phonon. The values by axis within one grain include tunnelling.", "An element's sites are numbered in the order in which the structure lists them.", "Wavevectors q are in the reciprocal axes of the conventional cell.", "The values leave out spin–orbit coupling.", "The remaining notes are on the crystal's structure and ground state.", "The gap in r²SCAN+rVV10 is typically 20 to 30% too narrow, by our tests.", "With spin–orbit coupling a gap in r²SCAN+rVV10 is usually too narrow, so it needn't be nearer the real one than the gap without."], "structure": {"cell": {"a": 6.065, "b": 6.126, "c": 7.12, "alpha": 115.15, "beta": 113.92, "gamma": 90.99}, "sites": [["Mg", "1a", 0, 0, 0], ["Al", "1a", 0.5259, 0.5261, 0.0039], ["Al", "1a", 0.7603, 0.286, 0.5198], ["Te", "1a", 0.1463, 0.1438, 0.7357], ["Te", "1a", 0.4037, 0.8854, 0.2825], ["Te", "1a", 0.9043, 0.4293, 0.2813], ["Se", "1a", 0.6249, 0.6222, 0.7473]], "relaxed_in": "r²SCAN+rVV10", "starting_structure": "a calculated one from the Open Quantum Materials Database"}, "values": {"conductivity_W_per_m_K": 5.8, "conductivity_by_axis_W_per_m_K": {"a": 5.2, "b": 5.2, "c": 6.5}, "principal_conductivities_W_per_m_K": [5.0, 5.4, 7.1], "isotopically_pure_conductivity_W_per_m_K": 6.0, "conductivity_in_100_nm_grains_W_per_m_K": 3.1, "conductivity_by_axis_within_one_100_nm_grain_W_per_m_K": {"a": 2.8, "b": 2.8, "c": 3.4}, "frequency_below_which_heat_is_carried_in_100_nm_grains_cm-1": {"50%": 45, "90%": 92}, "percent_of_heat_by_the_lowest_three_branches_in_100_nm_grains": 67, "lattice_thermal_diffusivity_mm2_per_s": 4.6, "isochoric_heat_capacity_MJ_per_m3_K": 1.26, "heat_carriers": {"median_free_path_nm": 88, "median_speed_km_per_s": 2.0, "median_lifetime_ps": 43, "percent_of_heat_capacity_that_carries_half_the_heat": 1.4}, "frequency_below_which_heat_is_carried_cm-1": {"50%": 35, "90%": 82}, "percent_of_heat_by_frequency_cm-1": {"0 to 10": 4, "10 to 20": 17, "20 to 30": 19, "30 to 40": 21, "40 to 50": 15, "50 to 60": 6, "60 to 70": 4, "70 to 80": 4, "80 to 90": 5, "90 to 100": 2, "over 100": 4}, "percent_of_heat_by_branch": {"1": 32, "2": 28, "3": 20, "4": 2, "5": 2, "6": 3, "7 to 21": 11}, "modes_that_carry_the_most_heat": [{"branch": 1, "at": "q = (0, 1/11, 0)", "equivalent_wavevectors": 2, "frequency_cm-1": 9, "speed_km_per_s": 2.4, "lifetime_ps": 320, "percent_of_heat": 1.5}, {"branch": 1, "at": "q = (0, 1/11, −1/11)", "equivalent_wavevectors": 2, "frequency_cm-1": 10, "speed_km_per_s": 2.6, "lifetime_ps": 260, "percent_of_heat": 1.5}, {"branch": 1, "at": "q = (1/13, 0, 0)", "equivalent_wavevectors": 2, "frequency_cm-1": 9, "speed_km_per_s": 2.6, "lifetime_ps": 300, "percent_of_heat": 1.4}, {"branch": 3, "at": "q = (1/13, 0, 0)", "equivalent_wavevectors": 2, "frequency_cm-1": 17, "speed_km_per_s": 3.6, "lifetime_ps": 120, "percent_of_heat": 1.2}, {"branch": 3, "at": "q = (0, 0, 1/11)", "equivalent_wavevectors": 2, "frequency_cm-1": 18, "speed_km_per_s": 3.5, "lifetime_ps": 120, "percent_of_heat": 1.1}, {"branch": 3, "at": "q = (1/13, 0, −1/11)", "equivalent_wavevectors": 2, "frequency_cm-1": 21, "speed_km_per_s": 3.9, "lifetime_ps": 87, "percent_of_heat": 1.0}, {"branch": 3, "at": "q = (0, 1/11, 0)", "equivalent_wavevectors": 2, "frequency_cm-1": 22, "speed_km_per_s": 3.9, "lifetime_ps": 76, "percent_of_heat": 1.0}, {"branch": 2, "at": "q = (0, 0, 1/11)", "equivalent_wavevectors": 2, "frequency_cm-1": 13, "speed_km_per_s": 2.6, "lifetime_ps": 200, "percent_of_heat": 0.9}], "heat_capacity_weighted_anharmonic_linewidth_percent_of_frequency": 0.7, "cubic_forces_at_classical_thermal_displacements_percent_of_harmonic": 19, "four_phonon_percent_of_heat_carrying_phonons_scattering": 8, "tunnelling_percent_of_conductivity": 1}, "ground_state": {"method": "r²SCAN+rVV10", "program": "dft", "energy_above_hull_meV_per_atom": 10, "magnetic_order": "none"}, "notes_on_the_results": {"notes": ["The direction of the lowest principal value lies 39° from a.", "The conductivity would be 9% higher without four-phonon scattering, and 1% lower in the relaxation-time approximation.", "Our own correction for the longest sound waves, which phono3py's mesh samples poorly, gives 10% of the conductivity.", "By the fitted force constants, the lowest optical mode at Γ is 62 cm⁻¹, with 80% of its kinetic energy on Te (35% on Te2 and 27% on Te3); and the lowest mode of the waves that double the cell, at q = (1/2, 0, 1/2), is 37 cm⁻¹, with 80% of its kinetic energy on Te (32% on Te1 and 27% on Te2). Under 40 cm⁻¹ the fit can be off by tens of cm⁻¹, and can hide a weak instability. A mode can be low because its atoms are heavy, so these shares needn't show which atom is held most loosely.", "A separate calculation of its harmonic spectrum, by frozen waves, found no imaginary mode at its own wavevectors."]}, "run_times": {"this_property": ["Drawing of randomly displaced supercells: 2 s on 4 vCPUs (AMD EPYC).", "r²SCAN+rVV10 single point, 204 runs: from 5 s (35 atoms, 6 k-points) to 15 s (28 atoms, 12 k-points) on 16 vCPUs (AMD EPYC), summing to 35 min.", "r²SCAN+rVV10 single point, 96 runs (21 atoms): from 16 s (9 k-points) to 27 s (12 k-points) on 4 vCPUs (AMD EPYC), summing to 34 min.", "r²SCAN DFPT permittivity and Born charges with their ground state (7 atoms, 96 k-points, further k-points of its own for the field's response): 24 s on 16 vCPUs (AMD EPYC).", "phono3py and FourPhonon, phonon Boltzmann transport with three-phonon scattering and randomly sampled four-phonon processes, after a fit of force constants to given forces (7 atoms, 1,573 three-phonon q-points): 9.5 min on 16 vCPUs (AMD EPYC).", "Together these used 14 vCPU-hours."]}}